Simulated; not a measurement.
{"formula": "La2AgSn", "space_group": "P4/mmm", "property": "optical response and colour of a metal", "method": {"name": "r²SCAN", "program": "dft", "known_error": "In our tests on 21 metals, its reflectance near 633 nm missed the measured one by 4 percentage points in the median, but by 19 to 28 in copper, TiN and AuAl₂, and in an earlier test by 38 in VN."}, "notes": ["The spectrum is that of independent particles, without local fields or spin–orbit coupling. The free electrons' damping isn't calculated, but taken as 0.1 eV. The transitions between bands are smeared by 0.1 eV, and their lifetimes, which would smooth peaks and dips, are left out.", "A reflectance is a flat surface's at normal incidence, and the colour is that of its mirror reflection in daylight. They and ε are means over polarisations. The film is free-standing and has that mean ε, and the sunlight is AM1.5G. The sphere is far smaller than the wavelength, and a value for a range is a mean over photon energy.", "r²SCAN puts the filled d bands of Ag too high, so any transitions from them begin too low, in a true metal by some tenths of an eV. These are the figures of the magnetic order that is given, and can change much with that order. The plasma energy and colour can be far off if the moments are false. r²SCAN misplaces the f levels of La, so the transitions from or to them are unreliable.", "The lowest plasmon is taken as the first energy at which ε₁ rises through zero with an ε₂ under 2, or under 5 if that zero is sharp. The strongest peak of energy loss can lie far higher. Over 8 eV ε₁ often grazes zero, so the plasmon can be many eV wide, and another zero could have counted. Its energy hasn't been tested against measurement."], "caution": "The crystal's structure or ground state is in some doubt; see the notes after the results.", "values": {"unscreened_plasma_energy_of_free_electrons_eV": 3.12, "least_unscreened_plasma_energy_over_polarisations_eV": 2.89, "polarisation_of_plasmon_and_onset": "across c", "lowest_plasmon_eV": 11.4, "interband_onset_eV": null, "reflectance_percent": {"450 nm": 44, "550 nm": 47, "633 nm": 53, "650 nm": 54}, "permittivity_at_633_nm": {"ε1": -2.1, "ε2": 16}, "interband_ε2": {"0.5 eV": 32, "0.75 eV": 35, "1 eV": 30, "1.25 eV": 27, "1.5 eV": 23, "2 eV": 16, "3 eV": 11, "5 eV": 7.5}, "plasmonic_quality_−ε1/ε2_at_633_nm": 0.13, "colour_CIELAB": {"L*": 75, "a*": 3, "b*": 4, "C*": 5}, "sunlight_absorbed_by_an_opaque_piece_percent": 46, "daylight_through_a_10_nm_film_percent": 32, "width_of_hyperbolic_range_eV": 0.0, "absorption_of_a_small_sphere_in_water_um2_per_um3": {"400 to 700 nm": 19, "700 to 1350 nm": 5.7}, "mean_interband_ε2_from_800_to_2500_nm": 29}, "structure": {"cell": {"a": 5.369, "c": 4.114}, "sites": [["La", "2e", 0, 0.5, 0.5], ["Ag", "1a", 0, 0, 0], ["Sn", "1c", 0.5, 0.5, 0]], "relaxed_in": "r²SCAN", "starting_structure": "a calculated one from the Open Quantum Materials Database"}, "ground_state": {"method": "r²SCAN", "program": "dft", "energy_above_hull_meV_per_atom": 91, "magnetic_order": "ferromagnetic", "kind_of_order_is_decided_in_this_method": false}, "notes_on_the_results": {"notes": ["The free electrons' plasma energy is 3.12 eV (3.2 across c and 2.9 along c). The plasmon is given for light polarised across c, where the crystal conducts best. That polarisation's ε₁ first rises through zero at 0.50 eV, but with an ε₂ of 36 that is too damped to count as a plasmon. The lowest zero that is sharp, or has little loss, is the plasmon at 11.40 eV.", "For light polarised across c, the ε₂ of the transitions between bands is already over 1 at 0.3 eV, the lowest energy that is looked at, so no onset is given. A clear window, in which it stays under 1 just above the plasmon, is looked for only where the plasmon lies under 5 eV.", "At 633 nm, depending on the polarisation, it reflects 54% across c and 50% along c, a contrast of 4 points.", "The absorption of a small sphere of it in water has no strong, clear peak between 0.5 and 5 eV, but rises to 61 μm² per μm³ by 5 eV. The sphere's plasmon needs ε₁ near −3.5 and a small ε₂.", "From 2.18 eV to 2.76 eV, ε₁ is negative for one polarisation and positive for another, and that is the widest of several such stretches. But to count as hyperbolic it has to be larger in size than ε₂ in both, and no such range is 0.05 eV wide. Within that stretch it comes nearest at 2.56 eV, where ε is −1.4 + 12i across c and 2.1 + 11i along c.", "The remaining notes are on the crystal's structure and ground state.", "Another structure of this formula, one from the Materials Project in space group Fm-3m, lies 35 meV per atom below the crystal.", "The magnetic order is undecided, since a rougher run with opposed spins, which are slight within the atomic spheres, ended near or below parallel spins and wasn't followed up. DFT often gives a metal weak moments that the real one lacks, so this one's may not be real."]}, "run_times": {"this_property": ["r²SCAN single point with independent-particle optics (4 atoms, 1,782 k-points, 891-point k-mesh for the optics, 86 bands, k·p interpolation between the k-points, spin-polarised): 1.8 min on 4 vCPUs (Intel Xeon)."]}}